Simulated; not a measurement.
{"formula": "CuCoBr4", "space_group": "I-4", "property": "band gap", "method": {"name": "HSE06, without phonons or spin–orbit coupling", "program": "dft", "known_error": "In our tests on 44 magnetic insulators of 3d metals, HSE06 missed the measured gap, mostly an edge of absorption, by 0.7 eV on average, and was usually too wide."}, "notes": ["The least direct gap is taken within one spin.", "HSE06's band edges were sought on its k-mesh, at points where the ground state's bands lie at or near their edges, and where its own levels pointed to a narrower gap. So a place that symmetry doesn't fix is usually taken from those bands, and is only rough.", "Coordinates of k are in the reciprocal axes of the conventional cell.", "The remaining notes are on the crystal's structure and ground state.", "r²SCAN binds monovalent Cu in halides too weakly against divalent Cu and the metal, by 0.3 to 0.5 eV for each Cu atom in our tests against measurement. So it makes the real CuCl, CuBr and CuI unstable, and halides with less Cu too stable.", "r²SCAN+U+rVV10 can choose the wrong magnetic order, or give one to a crystal that really has none."], "caution": "The crystal's structure or ground state is in some doubt; see the notes after the results.", "values": {"band_gap_eV": 1.88, "gap_type": "indirect", "valence_top_at": "Γ", "conduction_bottom_at": "near k = (0, 0, 0.3)", "least_direct_gap_eV": 1.93, "least_direct_gap_at": "Γ", "sizes_of_the_largest_moments_within_atomic_spheres_μB": {"Co": 2.61, "Cu": 0.58}}, "structure": {"cell": {"a": 6.474, "c": 8.106}, "sites": [["Cu", "2a", 0, 0, 0], ["Co", "2c", 0, 0.5, 0.25], ["Br", "8g", 0.2243, 0.2587, 0.1086]], "relaxed_in": "r²SCAN+U+rVV10 (U = 2.3 eV on Co)", "starting_structure": "a calculated one from the Open Quantum Materials Database"}, "ground_state": {"method": "r²SCAN+U+rVV10", "program": "dft", "energy_above_hull_meV_per_atom": 77, "band_gap_eV": 0.66, "magnetic_order": "ferrimagnetic"}, "notes_on_the_results": {"notes": ["At their nearest, the two edges' k-points lie 0.23 Å⁻¹ apart.", "Both edges belong to the majority spin.", "HSE06's result is from a start with the d or f orbitals filled another way.", "From the usual start a spin shrank or turned over, and the run ended 1 meV per atom higher, with no atom moved.", "The remaining notes are on the crystal's structure and ground state.", "The crystal's relaxation moved far from the starting structure."]}, "run_times": {"this_property": ["HSE06 single point with band energies, 2 runs (6 atoms, 4×4×4 k-mesh, bands at 2 k-points, spin-polarised): 25 s each on 16 vCPUs (AMD EPYC).", "PBEsol+U single point, 2 runs (6 atoms, 16 k-points, spin-polarised): 5 s each on 4 vCPUs (AMD EPYC).", "PBEsol+U search for the lowest filling of the orbitals (6 atoms, 16 k-points, spin-polarised, light settings): 16 s on 4 vCPUs (AMD EPYC).", "Together these used 15 vCPU-minutes."]}}